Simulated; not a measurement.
{"formula": "Sc4IrZn", "space_group": "F-43m", "property": "optical response and colour of a metal", "method": {"name": "r²SCAN", "program": "dft", "known_error": "In our tests on 21 metals, its reflectance near 633 nm missed the measured one by 4 percentage points in the median, but by 19 to 28 in copper, TiN and AuAl₂, and in an earlier test by 38 in VN."}, "notes": ["The spectrum is that of independent particles, without local fields or spin–orbit coupling. The free electrons' damping isn't calculated, but taken as 0.1 eV. The transitions between bands are smeared by 0.1 eV, and their lifetimes, which would smooth peaks and dips, are left out.", "A reflectance is a flat surface's at normal incidence, and the colour is that of its mirror reflection in daylight. They and ε are means over polarisations. The film is free-standing and has that mean ε, and the sunlight is AM1.5G. The sphere is far smaller than the wavelength, and a value for a range is a mean over photon energy. The dip is the lowest clear local minimum from 390 to 750 nm, and its place is only rough.", "The lowest plasmon is taken as the first energy at which ε₁ rises through zero with an ε₂ under 2, or under 5 if that zero is sharp. The strongest peak of energy loss can lie far higher. Over 8 eV ε₁ often grazes zero, so the plasmon can be many eV wide, and another zero could have counted. Its energy hasn't been tested against measurement."], "values": {"unscreened_plasma_energy_of_free_electrons_eV": 1.46, "lowest_plasmon_eV": 12.82, "interband_onset_eV": null, "reflectance_percent": {"450 nm": 54, "550 nm": 61, "633 nm": 55, "650 nm": 54}, "permittivity_at_633_nm": {"ε1": 6.1, "ε2": 27}, "dip_in_reflectance": {"wavelength_nm": 400, "reflectance_percent": 41}, "interband_ε2": {"0.5 eV": 60, "0.75 eV": 40, "1 eV": 40, "1.25 eV": 28, "1.5 eV": 21, "2 eV": 28, "3 eV": 9.0, "5 eV": 6.8}, "colour_CIELAB": {"L*": 82, "a*": -6, "b*": 5, "C*": 7}, "sunlight_absorbed_by_an_opaque_piece_percent": 43, "daylight_through_a_10_nm_film_percent": 18, "absorption_of_a_small_sphere_in_water_um2_per_um3": {"400 to 700 nm": 17, "700 to 1350 nm": 5.5}, "mean_interband_ε2_from_800_to_2500_nm": 36}, "structure": {"cell": {"a": 12.506}, "sites": [["Sc", "16e", 0.1085, 0.1085, 0.1085], ["Sc", "24f", 0.3127, 0, 0], ["Sc", "24g", 0.5573, 0.25, 0.25], ["Ir", "16e", 0.8946, 0.8946, 0.8946], ["Zn", "16e", 0.3293, 0.3293, 0.3293]], "relaxed_in": "r²SCAN", "starting_structure": "a guess, made by putting other elements into a known structure and scaling its cell"}, "ground_state": {"method": "r²SCAN", "program": "dft", "energy_above_hull_meV_per_atom": 54, "magnetic_order": "none"}, "notes_on_the_results": {"notes": ["The mean ε₁ first rises through zero at 0.61 eV, but with an ε₂ of 50 that is too damped to count as a plasmon. The lowest zero that is sharp, or has little loss, is the plasmon at 12.82 eV.", "Up to 8 eV, the mean ε₂ of the transitions between bands has local peaks of 28 at 2.0 eV and 13 at 3.4 eV. It is already over 1 at 0.3 eV, the lowest energy that is looked at, so no onset is given. A clear window, in which it stays under 1 just above the plasmon, is looked for only where the plasmon lies under 5 eV.", "Between 0.5 and 5 eV, a small sphere of it in water absorbs with its most prominent peak at 2.93 eV, where its cross-section for each volume is 34 μm² per μm³ and ε is −1.9 + 9.0i. By 5 eV that cross-section has risen further, to 75. The sphere's plasmon needs ε₁ near −3.5 and a small ε₂."]}, "run_times": {"this_property": ["r²SCAN single point with independent-particle optics (24 atoms, 5×5×5 k-mesh, 388 bands, k·p interpolation between the k-points): 4.1 min on 4 vCPUs (Intel Xeon)."]}}